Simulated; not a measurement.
{"series": "Loss of SiH3 from Sc(SiH3)Z2 as a radical, in the gas", "what_changes": "the ligand Z, which stays", "about": "These values are gathered from the members' own records, and the series may have further members that aren't given here. A pair of members is compared in the methods that have both. The methods disagree on it if two put it in opposite orders, each by more than any stated margin, and it's otherwise too close to tell if one is within that margin. Signs are counted likewise. A percentage is null where the mean size is within the margin. Agreement between methods doesn't show that they're right.", "quantities": [{"quantity": "the reaction's enthalpy at 298 K, in kJ/mol", "methods_and_checks": ["Single points, in Gaussian bases, on PBE0-D3(BJ) structures, with shared vibrational and spin–orbit terms. CCSD(T) is in a triple-zeta basis, with MP2's correction to quadruple zeta. A member may never have been made. The check that follows covers only the members that are marked as within it. On 30 measured transition metals' bond enthalpies (nearly all to F, Cl or methyl, and none of them to Zr or Hf), ωB97M-V is off by a mean of 18 kJ/mol (4.8%), and passes the marks that were set beforehand."], "members": [{"member": "ScCp2(SiH3) (Z = Cp)", "ωB97M-V": 241.6, "PBE0-D3(BJ)": 237.5, "r²SCAN-D4": 230.0, "ωB97M(2)": 252.3, "CCSD(T)": 254.2}, {"member": "Sc(SiH3)3 (Z = SiH3, silyl)", "note": "ωB97M-V's reaction energy is 27 kJ/mol below CCSD(T)'s 239 (both electronic), so the main value is unsure. The DFT code warned of Sc(SiH3)2 in CCSD(T) (excited root, other roots, reference not lowest), so that method's value is less sure.", "ωB97M-V": 206.0, "PBE0-D3(BJ)": 208.9, "r²SCAN-D4": 203.9, "ωB97M(2)": 210.1, "CCSD(T)": 232.8}, {"member": "Sc(SiH3)Cl2 (Z = Cl)", "ωB97M-V": 223.7, "PBE0-D3(BJ)": 222.9, "r²SCAN-D4": 215.9, "ωB97M(2)": 225.5, "CCSD(T)": 234.6}], "agreement": {"margin": 4.0, "all methods": {"on_each_member's_sign": {"agree": 3, "disagree": 0}, "on_each_pair's_order": {"agree": 2, "disagree": 0, "too_close_to_tell": 1}}, "PBE0-D3(BJ) against ωB97M-V": {"on_each_member's_sign": {"agree": 3, "disagree": 0}, "on_each_pair's_order": {"agree": 3, "disagree": 0}, "mean_difference": -0.667, "mean_absolute_difference_as_percent_of_the_mean_size": 1.2, "mean_absolute_difference_in_changes_between_members_as_percent_of_their_mean_size": 19.7}, "r²SCAN-D4 against ωB97M-V": {"on_each_member's_sign": {"agree": 3, "disagree": 0}, "on_each_pair's_order": {"agree": 3, "disagree": 0}, "mean_difference": -7.17, "mean_absolute_difference_as_percent_of_the_mean_size": 3.2, "mean_absolute_difference_in_changes_between_members_as_percent_of_their_mean_size": 26.7}, "ωB97M(2) against ωB97M-V": {"on_each_member's_sign": {"agree": 3, "disagree": 0}, "on_each_pair's_order": {"agree": 3, "disagree": 0}, "mean_difference": 5.53, "mean_absolute_difference_as_percent_of_the_mean_size": 2.5, "mean_absolute_difference_in_changes_between_members_as_percent_of_their_mean_size": 25.0}, "CCSD(T) against ωB97M-V": {"on_each_member's_sign": {"agree": 3, "disagree": 0}, "on_each_pair's_order": {"agree": 2, "disagree": 0, "too_close_to_tell": 1}, "mean_difference": 16.8, "mean_absolute_difference_as_percent_of_the_mean_size": 7.5, "mean_absolute_difference_in_changes_between_members_as_percent_of_their_mean_size": 44.7}}}, {"quantity": "the length of the bond that breaks, in Å", "methods_and_checks": ["Relaxed in PBE0-D3(BJ), in the DFT code. On 33 measured gas-phase bond lengths, PBE0-D3(BJ) is off by a mean of 0.009 Å (0.5%), and passes the marks that were set beforehand."], "members": [{"member": "ScCp2(SiH3) (Z = Cp)", "PBE0-D3(BJ)": 2.734}, {"member": "Sc(SiH3)3 (Z = SiH3, silyl)", "PBE0-D3(BJ)": 2.722}, {"member": "Sc(SiH3)Cl2 (Z = Cl)", "PBE0-D3(BJ)": 2.713}]}]}